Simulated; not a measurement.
{"formula": "C2H3N3O5SZn2", "space_group": "Pnma", "property": "orbital make-up of the electronic states", "method": {"name": "r²SCAN+rVV10, with Löwdin's projections of the states", "program": "our DFT code", "known_error": "In our tests on 61 crystals, our DFT code and VASP agreed within 0.05 eV on a centre and 1 point on a share nine times in ten, but another choice of orbitals often changes a share by 10 to 60% of itself, and typically moves a centre by 0.1 eV, or by 0.3 for an early metal's d and 0.7 for a metal's p."}, "notes": ["Our DFT code projects the states on free atoms' orbitals, made orthogonal by Löwdin's method, and our own script averages over energy, so counts and shares are approximate.", "A shell's centre is the mean energy of the middle 80% of its filled states, over all its element's atoms, and its marks are the means around their 10% and 90% points. Its count includes its share of the bonds, so a formally empty shell has one too.", "In our tests against measurement (in arXiv:1505.05245 and arXiv:2007.11150), r²SCAN put the d states of Zn and Cd 1.6 to 3.2 eV too high.", "Energies are from the valence-band top, and states are counted down to −12 eV, or −17 for Zn 3d. A shell may have gaps between its marks, so its centre is a mean and needn't be a level. Weight in a distant band can pull a mark far out, and the centre too.", "The shares of the highest filled and the lowest empty state are means over any states that are degenerate with them. Those within 0.3 eV can differ, since a flatter band nearby can outweigh that state.", "The rest of the states lies in shells that aren't named, such as most elements' outer s, or in no orbital, as between the atoms. Most metals' empty p shells aren't projected on, so their neighbours' counts and shares take in part of that weight.", "The remaining notes are on the crystal's structure and ground state.", "The gap in r²SCAN+rVV10 is typically 20 to 30% too narrow, by our tests."], "caution": "Some of these results are doubtful; see the notes after them.", "values": {"filled_shells": {"Zn 3d": {"electrons_per_atom": 9.9, "centre_eV": -4.4, "lower_mark_eV": -5.7, "upper_mark_eV": -2.4}, "C 2p": {"electrons_per_atom": 2.5, "centre_eV": -5.29, "lower_mark_eV": -10.2, "upper_mark_eV": -0.9}, "O 2p": {"electrons_per_atom": 5.0, "centre_eV": -3.42, "lower_mark_eV": -7.4, "upper_mark_eV": -0.8}, "N 2p": {"electrons_per_atom": 3.7, "centre_eV": -4.53, "lower_mark_eV": -10.0, "upper_mark_eV": -1.1}, "H 1s": {"electrons_per_atom": 0.6, "centre_eV": -6.7, "lower_mark_eV": -10.2, "upper_mark_eV": -4.5}, "S 3p": {"electrons_per_atom": 1.2, "centre_eV": -6.54, "lower_mark_eV": -7.6, "upper_mark_eV": -3.5}}, "shares_within_0.3_eV_of_the_valence_band_top_percent": {"O 2p": 39, "Zn 3d": 25, "N 2p": 22, "C 2p": 3, "the rest": 10}, "shares_within_0.3_eV_of_the_conduction_band_bottom_percent": {"N 2p": 50, "C 2p": 38, "O 2p": 1, "H 1s": 1, "the rest": 11}, "shares_of_the_highest_filled_state_percent": {"O 2p": 43, "Zn 3d": 24, "N 2p": 20, "C 2p": 3, "the rest": 10}, "shares_of_the_lowest_empty_state_percent": {"N 2p": 53, "C 2p": 37, "O 2p": 1, "the rest": 9}}, "structure": {"cell": {"a": 7.258, "b": 6.784, "c": 13.693}, "sites": [["Zn", "4a", 0, 0, 0], ["Zn", "4c", 0.1847, 0.25, 0.4129], ["C", "8d", 0.1296, 0.0935, 0.2123], ["O", "4c", 0.0263, 0.25, 0.6403], ["O", "4c", 0.3491, 0.25, 0.5275], ["O", "4c", 0.4377, 0.25, 0.0317], ["O", "8d", 0.2468, 0.5734, 0.4138], ["N", "4c", 0.1609, 0.25, 0.2708], ["N", "8d", 0.0824, 0.1492, 0.1237], ["H", "4c", 0.2619, 0.25, 0.5817], ["H", "8d", 0.1382, 0.5575, 0.2361], ["S", "4c", 0.3733, 0.25, 0.9287]], "relaxed_in": "r²SCAN+rVV10", "starting_structure": "a measured one from the Crystallography Open Database"}, "ground_state": {"method": "r²SCAN+rVV10", "program": "our DFT code", "energy_above_hull_meV_per_atom": 164, "magnetic_order": "none"}, "notes_on_the_results": {"notes": ["What a shell has below the lowest energy that is counted, as in the 2s bands of N, O and F, is left out, so its count can be short. That limit may run through a band here, so the marks and centres of C 2p and H 1s may depend on it."]}, "run_times": {"this_property": ["Our DFT code, r²SCAN+rVV10 single point with density of states (64 atoms, 48 k-points, 256-point k-mesh for the density of states): 2.1 min on 16 vCPUs (AMD EPYC)."]}}